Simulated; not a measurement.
{"formula": "Ba2TiVS6", "space_group": "P-3m1", "property": "band gap", "method": {"name": "HSE06, without phonons or spin–orbit coupling", "program": "dft", "known_error": "In our tests on 44 magnetic insulators of 3d metals, HSE06 missed the measured gap, mostly an edge of absorption, by 0.7 eV on average, and was usually too wide."}, "notes": ["Whether the gap is direct is judged in the zone of the magnetic cell, which is twice as large as the crystal's primitive cell and folds its bands.", "HSE06 can open a false gap in a magnetic chalcogenide, pnictide or intermetallic compound of V, Cr, Fe, Co or Ni that is really a metal, or make a real gap far too wide: in one of our tests three times the measured one.", "The remaining notes are on the crystal's structure and ground state.", "r²SCAN can choose the wrong magnetic order, or give one to a crystal that really has none."], "caution": "The crystal's structure or ground state is in some doubt; see the notes after the results.", "structure": {"cell": {"a": 6.783, "c": 5.685}, "sites": [["Ba", "2d", "1/3", "2/3", 0.2565], ["Ti", "1a", 0, 0, 0], ["V", "1b", 0, 0, 0.5], ["S", "6i", 0.1647, 0.8353, 0.7437]], "relaxed_in": "r²SCAN", "starting_structure": "a calculated one from the Materials Project"}, "values": {"band_gap_eV": 1.03, "gap_type": "direct", "least_direct_gap_eV": 1.03, "sizes_of_the_largest_moments_within_atomic_spheres_μB": {"V": 0.82}}, "ground_state": {"method": "r²SCAN", "program": "dft", "energy_above_hull_meV_per_atom": 28, "band_gap_eV": 0.25, "magnetic_order": "antiferromagnetic", "kind_of_order_is_decided_in_this_method": false}, "notes_on_the_results": {"notes": ["The remaining notes are on the crystal's structure and ground state.", "The magnetic order is undecided, since the states that were compared may fill their orbitals differently.", "Calculated moments can open a gap as narrow as this crystal's in one that is really a metal, as r²SCAN's do in TaSe₂, though a real gap may also be wider."]}, "run_times": {"this_property": ["HSE06 single point with band energies, 2 runs (20 atoms, 18 k-points, bands at 5 k-points, spin-polarised): 85 to 99 s each on 16 vCPUs (AMD EPYC)."]}}